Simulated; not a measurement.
{"formula": "Ti1.5Cr0.5GeC", "space_group": "P6_3/mmc", "property": "random alloy", "of": {"alloy": "(Ti1-xCrx)2GeC", "x": 0.25}, "method": {"name": "r²SCAN on a special quasirandom cell of 64 atoms, at 0 K and without the entropy of mixing", "program": "The DFT code, and icet 4.0 for the arrangement", "known_error": "We have no test on such alloys, and in our tests on eight alloys of two metals, the mixing energy missed the measured or fitted one by 17 meV per atom on average, and by 48 in Cu–Au."}, "notes": ["In our tests on metals, r²SCAN made strong magnets' moments 14% too large on average, and gave moments to many that have no magnetic order, which can also shift a mixing energy.", "The distances are means over each shared site's 3 nearest atoms.", "r²SCAN puts the magnetic metals Cr, Fe and Co too low in energy beside many of their compounds, so one that has been made can seem unstable, most of all where that element is among its competing phases. In our tests, the formation energies of CoSb, Co₂P, Zr₂Co, HfCo₂, FeGe, FeSi and Cr₃Si lay about 0.1 to 0.2 eV per atom above measured ones, but those of Pt's alloys with Cr or Fe (CrPt₃, FePt, FePt₃ and Fe₃Pt) lay about as far below."], "structure": {"cell": {"a": 3.058, "c": 12.733}, "sites": [[{"Ti": 0.75, "Cr": 0.25}, "4f", "1/3", "2/3", 0.5889], ["Ge", "2c", "1/3", "2/3", 0.25], ["C", "2a", 0, 0, 0]], "relaxed_in": "r²SCAN", "starting_structure": "one between the relaxed Ti2GeC and Cr2GeC, both begun in the structure of Ti2GeC, which is a calculated one from the Materials Project"}, "values": {"mixing_energy_meV_per_atom": 19.5, "interaction_parameter_eV_per_shared_site": 0.208, "formation_energy_eV_per_atom": -0.658, "net_spin_moment_μB_per_atom": null, "mean_sizes_of_spin_moments_in_atomic_spheres_μB": {"Cr": 1.83, "Ti": 0.05}, "density_g_per_cm3": 5.87, "volume_Å3_per_atom": 12.89, "volume_above_vegards_law_percent": -0.4, "mean_nearest_neighbour_distances_Å": {"Ti–C": 2.11, "Cr–C": 2.05}}, "ground_state": {"method": "r²SCAN", "program": "dft", "energy_above_hull_meV_per_atom": 58}, "notes_on_the_results": {"notes": ["Among measured and predicted phases the hull is of Ti3GeC2 (P6_3/mmc), Cr5Ge3 (I4/mcm) and Ge, and lies 38 meV per atom below the end members in this structure, from which the mixing energy is taken.", "The mixing energy takes the end members on the cell's own k-points, and would be 19.0 meV per atom with them on their usual meshes. In our tests on small cells of metals, the k-points left errors of up to 4 meV per atom in the mixing energy.", "The cell's spins were started in the antiferromagnetic order that was found for Cr2GeC. No other start was tried, so a lower state may exist, and a real alloy's spins may be disordered. The mixing energy is taken from each end member's own lowest state, which for Ti2GeC has no moments.", "The structure is the supercell's average, in Ti2GeC's symmetry, and the atoms lie up to 0.14 Å from its sites. A learned potential took the relaxation's first steps, and DFT finished it.", "The formation energy is relative to antiferromagnetic bcc Cr, ω-Ti (lower in r²SCAN than its usual form), diamond Ge and graphite.", "The cell's net moment of 0.02 μB per atom doesn't count as a value, since it may depend on this one arrangement, and on how its spins were started."]}, "run_times": {"this_property": ["r²SCAN single point, 5 runs (8 atoms): from 4 s (128 k-points, spin-polarised) to 8 s (432 k-points, spin-polarised, light settings) on 4 vCPUs, summing to 32 s.", "r²SCAN relaxation, 2 runs (8 atoms): 7 s (432 k-points, 5 steps) and 10 s (1,024 k-points, 4 steps) on 4 vCPUs.", "r²SCAN single point with band energies (8 atoms, 507 k-points, bands at 164 k-points): 9 s on 4 vCPUs (AMD EPYC).", "The learned potential PET-OMat, first guess at the structure, which DFT may not use (8 atoms): 7 s on 4 vCPUs (Intel Xeon).", "r²SCAN single point, 21 runs (8 atoms): from 7 s (432 k-points, light settings) to 1.9 min (960 k-points, spin-polarised) on 4 vCPUs (AMD EPYC), summing to 6.5 min.", "r²SCAN single point, 9 runs (spin-polarised): from 7 s (16 atoms, 216 k-points, light settings) to 5.5 min (64 atoms, 120 k-points) on 16 vCPUs (AMD EPYC), summing to 6.9 min.", "r²SCAN relaxation, 13 runs (spin-polarised): from 11 s (8 atoms, 676 k-points, 6 steps) to 7.1 min (64 atoms, 60 k-points, 5 steps) on 16 vCPUs (AMD EPYC), summing to 11 min.", "r²SCAN single point with band energies (8 atoms, 1,024 k-points, bands at 216 k-points, spin-polarised): 22 s on 16 vCPUs (AMD EPYC).", "The learned potential PET-OMat, relaxations of the shaken end members, with the choice of their supercell (64 atoms): 28 s on 4 vCPUs (AMD EPYC).", "icet and the learned potential PET-OMat, search for a special quasirandom structure, and its relaxation to start DFT from (64 atoms): 33 s on 4 vCPUs (AMD EPYC).", "Together these used 5.5 vCPU-hours.", "Its runs, timed or not, include those on its pure end members."]}}